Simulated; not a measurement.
{"formula": "C6H7AgN2O2S", "space_group": "P2_1/c", "property": "orbital make-up of the electronic states", "method": {"name": "r²SCAN+rVV10, with Löwdin's projections of the states", "program": "our DFT code", "known_error": "In our tests on 61 crystals, our DFT code and VASP agreed within 0.05 eV on a centre and 1 point on a share nine times in ten, but another choice of orbitals often changes a share by 10 to 60% of itself, and typically moves a centre by 0.1 eV, or by 0.3 for an early metal's d and 0.7 for a metal's p."}, "notes": ["Our DFT code projects the states on free atoms' orbitals, made orthogonal by Löwdin's method, and our own script averages over energy, so counts and shares are approximate.", "A shell's centre is the mean energy of the middle 80% of its filled states, over all its element's atoms, and its marks are the means around their 10% and 90% points. Its count includes its share of the bonds, so a formally empty shell has one too.", "Energies are from the valence-band top, and states are counted down to −12 eV. A shell may have gaps between its marks, so its centre is a mean and needn't be a level. Weight in a distant band can pull a mark far out, and the centre too.", "The shares of the highest filled and the lowest empty state are means over any states that are degenerate with them. Those within 0.3 eV can differ, since a flatter band nearby can outweigh that state.", "The rest of the states lies in shells that aren't named, such as most elements' outer s, or in no orbital, as between the atoms. Most metals' empty p shells aren't projected on, so their neighbours' counts and shares take in part of that weight.", "The remaining notes are on the crystal's structure and ground state.", "r²SCAN+rVV10 puts Cu's and Ag's filled d levels too high, so such a compound's gap is typically 0.6 to 1.1 eV too narrow, and can close."], "caution": "Some of these results are doubtful; see the notes after them.", "structure": {"cell": {"a": 6.416, "b": 14.951, "c": 7.936, "beta": 97.19}, "sites": [["Ag", "4e", 0.1335, 0.0242, 0.1362], ["C", "4e", 0.2535, 0.6097, -0.0046], ["C", "4e", 0.3069, 0.14, 0.8602], ["C", "4e", 0.3242, 0.6175, 0.4191], ["C", "4e", 0.3336, 0.1857, 0.0148], ["C", "4e", 0.4826, 0.6757, 0.3765], ["C", "4e", 0.4685, 0.0854, 0.8247], ["O", "4e", 0.1105, 0.7464, 0.1488], ["O", "4e", 0.1268, 0.118, 0.427], ["N", "4e", 0.1408, 0.6, 0.316], ["N", "4e", 0.3532, 0.5731, 0.5695], ["H", "4e", 0.1662, 0.147, 0.7709], ["H", "4e", 0.216, 0.6467, 0.8768], ["H", "4e", 0.223, 0.5383, 0.9768], ["H", "4e", 0.2122, 0.2299, 0.0486], ["H", "4e", 0.4165, 0.6223, 0.0472], ["H", "4e", 0.46, 0.7139, 0.2602], ["H", "4e", 0.4557, 0.0479, 0.7068], ["S", "4e", 0.0826, 0.6503, 0.1366]], "relaxed_in": "r²SCAN+rVV10", "starting_structure": "a measured one from the Crystallography Open Database"}, "values": {"filled_shells": {"Ag 4d": {"electrons_per_atom": 9.8, "centre_eV": -2.41, "lower_mark_eV": -3.9, "upper_mark_eV": -0.9}, "C 2p": {"electrons_per_atom": 2.9, "centre_eV": -5.46, "lower_mark_eV": -9.8, "upper_mark_eV": -1.7}, "O 2p": {"electrons_per_atom": 4.8, "centre_eV": -3.73, "lower_mark_eV": -7.3, "upper_mark_eV": -1.9}, "N 2p": {"electrons_per_atom": 3.8, "centre_eV": -4.54, "lower_mark_eV": -10.0, "upper_mark_eV": -0.6}, "H 1s": {"electrons_per_atom": 0.7, "centre_eV": -6.2, "lower_mark_eV": -10.1, "upper_mark_eV": -3.6}, "S 3p": {"electrons_per_atom": 1.5, "centre_eV": -7.25, "lower_mark_eV": -9.8, "upper_mark_eV": -4.6}}, "shares_within_0.3_eV_of_the_valence_band_top_percent": {"Ag 4d": 34, "N 2p": 29, "C 2p": 21, "O 2p": 4, "H 1s": 1, "S 3p": 1, "the rest": 10}, "shares_within_0.3_eV_of_the_conduction_band_bottom_percent": {"C 2p": 69, "N 2p": 22, "Ag 4d": 1, "the rest": 7}, "shares_of_the_highest_filled_state_percent": {"Ag 4d": 54, "N 2p": 19, "C 2p": 7, "O 2p": 3, "H 1s": 1, "S 3p": 1, "the rest": 15}, "shares_of_the_lowest_empty_state_percent": {"C 2p": 65, "N 2p": 23, "H 1s": 1, "S 3p": 1, "the rest": 10}}, "ground_state": {"method": "r²SCAN+rVV10", "program": "our DFT code", "energy_above_hull_meV_per_atom": 267, "magnetic_order": "none"}, "notes_on_the_results": {"notes": ["What a shell has below the lowest energy that is counted, as in the 2s bands of N, O and F, is left out, so its count can be short. That limit may run through a band here, so the marks and centres of N 2p and H 1s may depend on it.", "The remaining notes are on the crystal's structure and ground state.", "Its volume ends 5% smaller than in the measured structure from which it began. The calculation leaves out thermal and zero-point expansion."]}, "run_times": {"this_property": ["Our DFT code, r²SCAN+rVV10 single point with density of states (76 atoms, 48 k-points, 252-point k-mesh for the density of states): 5.7 min on 16 vCPUs (Intel Xeon)."]}}